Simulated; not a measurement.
{"formula": "Mg5Pd6Si", "space_group": "Cmmm", "property": "surface energy and work function", "of": {"face": "(0 0 1)", "terminations": ["3 Pd, with Mg2Si at 1.46 Å beneath it as cut", "3 Mg, with 3 Pd at 1.62 Å beneath it as cut"]}, "method": {"name": "r²SCAN on a slab", "program": "dft", "known_error": "In our r²SCAN tests, work functions were 0.2 eV too low on average and up to 0.7 (37 faces of 16 crystals), and five elements' mean surface energies within 21% of measurement; compounds' are untested."}, "notes": ["The surface stress is rough: in our test on one face of a metal, it went from 0.8 to 1.9 N/m with the mesh and the thickness.", "The cut breaks 40.3 Mg–Pd (2.63 to 2.83 Å), 6.7 Mg–Mg (3.08 Å) and 3.4 Pd–Pd (3.28 Å) bonds per nm², besides 3.4 Mg–Si (3.08 Å) contacts, for the two new faces together.", "The slab's two sides differ, so its energy and stress are their means, and any pair of numbers is in the order of the terminations.", "The slab is bare and stoichiometric. A learned potential (PET-OMat) chose its cut and starting positions, from which r²SCAN relaxed it, with its middle held. A reconstruction may have been missed, and no other thickness was tried."], "structure": {"cell": {"a": 4.459, "b": 13.365, "c": 6.158}, "sites": [["Mg", "2a", 0, 0, 0], ["Mg", "4i", 0, 0.3305, 0], ["Mg", "4j", 0, 0.3287, 0.5], ["Pd", "4l", 0, 0.5, 0.2667], ["Pd", "8n", 0, 0.1563, 0.2605], ["Si", "2d", 0, 0, 0.5]], "relaxed_in": "r²SCAN", "starting_structure": "a calculated one from the Alexandria database", "slab": {"atoms": 24, "thickness_A": 12.3, "surface_cell": {"a": 4.46, "b": 7.04, "gamma": 108.4}}}, "values": {"mean_surface_energy_J_per_m2": 1.48, "work_function_eV": [4.55, 3.1], "mean_tensile_surface_stress_averaged_over_directions_N_per_m": 1.1, "outer_atoms_move_out_from_slab_middle_A": [{"Pd": -0.06}, {"Mg": -0.06}]}, "ground_state": {"method": "r²SCAN", "program": "dft", "energy_above_hull_meV_per_atom": 10, "magnetic_order": "none"}, "notes_on_the_results": {"notes": ["Another cut of this face gives 1.45 J/m²."]}, "run_times": {"this_property": ["The learned potential PET-OMat, first guess at the structure, which DFT may not use (12 atoms): 8 s on 4 vCPUs (AMD EPYC).", "The learned potential PET-OMat, screening and relaxations of candidate slabs, 3 runs (at most 112 atoms): from 52 s (1 face) to 4.3 min (14 faces) on 16 vCPUs, summing to 6.1 min.", "r²SCAN relaxation in a fixed cell, 6 runs (cell with vacuum): from 36 s (48 atoms, 30 k-points, 5 steps) to 5.3 min (72 atoms, 20 k-points, 4 steps) on 16 vCPUs, summing to 12 min.", "r²SCAN single point, 12 runs: from 27 s (12 atoms, 1,144 k-points) to 6.3 min (72 atoms, 42 k-points, cell with vacuum) on 16 vCPUs, summing to 18 min.", "Together these used 9.8 vCPU-hours.", "These runs were for 6 cuts of its faces together."]}}